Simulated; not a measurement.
{"material": "I4/mmm In(001) on Pbcn Mo₂C(010)", "family": "joints between two conductors", "design": {"substrate": "Mo2C", "film": "In", "fit": 1}, "method": "One abrupt interface between two stoichiometric slabs in vacuum, at 0 K, with the film strained to the substrate. Indices are on the axes of each space group's standard setting. Each crystal was relaxed beforehand in r²SCAN+rVV10 in VASP. The learned potential PET-MAD ranked its faces and endings, and with D3 chose the arrangement, and but for magnetic metals and some other magnets set the film's thinning and inner displacements and each slab's far face, which DFT holds as they are. r²SCAN+rVV10 in our DFT code (PAW, 480 eV, dipole correction) relaxed up to 6 Å on each side of the interface, and the same atoms of each slab alone, for up to three pairs of endings. The values are those of the pair with the highest work of separation less the cost of its two cuts, which is the potential's less what the bare slabs gain in DFT.", "check_against_measurements": {"summary": "The works were compared with published values for 30 pairs. The 6 pairs of solid elements, whose values rest on estimated surface energies, were 0.27 J/m² off (root mean square), but the 24 of a metal on a carbide, nitride or boride, mostly measured as liquid drops and then raised by 28% (the median by which the solid metals' calculated surface energies exceed their liquids' measured surface tensions), were 1.3 J/m² too high on average, and their differences hardly beat predicting none (1.15 against 1.26 J/m²). The work functions of 41 faces, nearly all of elements, were 0.31 eV off, and 0.11 eV too low on average. Works between other compounds, and the distance, are unchecked. About a fifth of the library was added after this comparison: most of its magnets, ordered alloys and semimetals, every crystal of over 24 atoms, and those with Pr, Nd or a noble gas.", "properties": {"work of separation": {"bar": "missed, with an error in a change of 1.18 J/m², against a bar of 0.45 and 1.44 for predicting no change", "least_change_taken_as_resolved": "1.45 J/m²"}, "contact potential": {"bar": "missed, with an error in a change of 0.41 eV, against a bar of 0.30 and 0.82 for predicting no change", "least_change_taken_as_resolved": "0.45 eV"}}}, "warnings": ["Nothing tests how far the two crystals would react in time, or whether this interface could be grown. Other faces, endings or oxygen contents can give very different values."], "caution": "Some of these results are doubtful; see the notes after them.", "substrate": {"formula": "Mo2C", "space_group": "Pbcn", "face": "(010)", "cells_in_the_ending": 1, "outer_planes_before_relaxing": "Mo₂C, Mo₂C at 1.5 Å", "on_the_relaxed_bare_face": "each element's outermost atom lies at a depth of 0.0 Å for C and 0.2 Å for Mo", "bare_work_function_eV": 4.41}, "film": {"formula": "In", "space_group": "I4/mmm", "face": "(001)", "cells_in_the_ending": 1, "outer_planes_before_relaxing": "In, In at 2.4 Å", "note": "The lattice lengths are the unstrained crystal's, and the bare levels the strained film's.", "bare_work_function_eV": 4.15}, "fit": "9 cells of In(001) on 4 of Mo₂C(010), with [010] along [100], in 98.3 Å² and 141 atoms; the film is strained by +5.0% and −4.8% in the plane and +0.5% along its normal", "values": {"work_of_separation_J_per_m2": 2.83, "shortest_distance_across_A": 2.37, "contact_potential_eV": -0.26}, "standard_errors": {"work_of_separation_J_per_m2": 0.09, "contact_potential_eV": 0.1, "shortest_distance_across_A": 0.01}, "definitions": {"work_of_separation_J_per_m2": "The energy to part the interface into two relaxed slabs, with the film still strained.", "shortest_distance_across_A": "The shortest distance between an atom of the substrate and one of the film.", "contact_potential_eV": "The film's work function less the substrate's, on the bare faces that join.", "standard_errors": "Rough allowances for tied endings, a field in a slab, charge in r²SCAN's bands or a semimetal's gap on the k-mesh. They aren't statistical, and leave out the method's own error."}, "search": ["the learned potential PET-MAD, with D3's dispersion, relaxed 32 placings of 2 pairs of endings, and has a work of separation of 2.72 J/m² for this one", "Mo₂C ends, before relaxing and in one cell of its face, in Mo₂C, Mo₂C at 1.5 Å"], "other_endings": ["in the same DFT with Mo₂C ending in another arrangement of the same planes, which ranks 0.17 J/m² behind: contact potential −0.06 eV and work of separation 2.66 J/m², with a bare work function of 4.21 eV for Mo₂C and In–C nearest across (its joined cell's furthest atom, of In, moved 2.06 Å; less sure, for a rearranged joined cell and a slab that may have changed form)", "another pair of endings ties with the first, in this ranking or in the potential's alone, so its values could have come first"], "bonding": "shortest distance across 2.37 Å (In–C, the film's atom first); contacts within 1.17 times their covalent radii and 0.7 Å of both atoms' shortest: In–C 8.1 per nm² at 2.37–2.47 Å, In–Mo 22.4 per nm² at 2.87–3.05 Å", "structure": {"cell_A": [[9.442, 0.0, 0.0], [0.0, 10.415, 0.0], [0.0, 0.0, 35.84]], "symbols": "Mo Mo C C Mo Mo Mo Mo C C Mo Mo Mo Mo C C Mo Mo Mo Mo C C Mo Mo Mo Mo C C Mo Mo Mo Mo C C Mo Mo Mo Mo C C Mo Mo Mo Mo C C Mo Mo Mo Mo C C Mo Mo Mo Mo C C Mo Mo Mo Mo C C Mo Mo Mo Mo C C Mo Mo Mo Mo C C Mo Mo Mo Mo C C Mo Mo Mo Mo C C Mo Mo Mo Mo C C Mo Mo In In In In In In In In In In In In In In In In In In In In In In In In In In In In In In In In In In In In In In In In In In In In In", "substrate_atoms": 96, "positions_from_the_learned_potential_A": [[1.39, 4.79, 7.03], [3.34, 3.02, 7.03], [2.36, 1.3, 6.81], [0.0, 3.91, 8.34], [1.21, 2.19, 8.4], [3.51, 0.41, 8.4], [3.52, 3.01, 9.85], [1.2, 4.8, 9.86], [9.44, 1.3, 9.88], [2.36, 3.9, 11.39], [3.57, 0.41, 11.4], [1.15, 2.19, 11.4], [1.16, 4.8, 12.87], [3.57, 3.01, 12.86], [2.36, 1.3, 12.88], [0.0, 3.91, 14.35], [1.24, 2.2, 14.45], [3.48, 0.41, 14.45], [3.51, 3.02, 15.81], [1.2, 4.79, 15.82], [0.01, 1.32, 15.92], [2.35, 3.9, 17.39], [3.42, 0.46, 17.43], [1.31, 2.16, 17.34], [1.39, 10.0, 7.03], [3.34, 8.23, 7.03], [2.36, 6.51, 6.81], [0.0, 9.11, 8.34], [1.21, 7.4, 8.4], [3.51, 5.62, 8.4], [3.52, 8.22, 9.85], [1.2, 10.0, 9.86], [9.44, 6.51, 9.88], [2.36, 9.11, 11.39], [3.57, 5.62, 11.4], [1.15, 7.4, 11.4], [1.16, 10.01, 12.86], [3.56, 8.21, 12.86], [2.36, 6.51, 12.88], [0.01, 9.12, 14.36], [1.24, 7.41, 14.46], [3.49, 5.61, 14.45], [3.52, 8.24, 15.82], [1.23, 10.0, 15.82], [0.01, 6.52, 15.93], [2.38, 9.12, 17.42], [3.42, 5.65, 17.34], [1.32, 7.37, 17.35], [6.11, 4.79, 7.03], [8.06, 3.02, 7.03], [7.08, 1.3, 6.81], [4.72, 3.91, 8.34], [5.93, 2.19, 8.4], [8.23, 0.41, 8.4], [8.24, 3.01, 9.85], [5.92, 4.8, 9.86], [4.72, 1.3, 9.88], [7.08, 3.9, 11.39], [8.29, 0.41, 11.4], [5.88, 2.19, 11.4], [5.88, 4.8, 12.87], [8.28, 3.01, 12.87], [7.08, 1.3, 12.88], [4.72, 3.9, 14.36], [5.95, 2.18, 14.46], [8.22, 0.41, 14.44], [8.24, 3.04, 15.81], [5.92, 4.78, 15.82], [4.69, 1.28, 15.96], [7.07, 3.91, 17.41], [8.12, 0.45, 17.3], [6.06, 2.15, 17.31], [6.11, 10.0, 7.03], [8.06, 8.23, 7.03], [7.08, 6.51, 6.81], [4.72, 9.11, 8.34], [5.93, 7.4, 8.4], [8.23, 5.62, 8.4], [8.24, 8.22, 9.85], [5.92, 10.0, 9.86], [4.72, 6.51, 9.88], [7.08, 9.11, 11.39], [8.29, 5.62, 11.4], [5.88, 7.4, 11.4], [5.88, 10.01, 12.87], [8.28, 8.22, 12.87], [7.08, 6.51, 12.88], [4.71, 9.11, 14.35], [5.95, 7.4, 14.45], [8.21, 5.62, 14.45], [8.24, 8.24, 15.8], [5.91, 9.98, 15.81], [4.72, 6.51, 15.92], [7.09, 9.12, 17.39], [8.13, 5.63, 17.32], [6.04, 7.39, 17.31], [4.41, 6.25, 29.03], [5.99, 4.51, 26.67], [4.41, 6.25, 24.33], [7.31, 3.77, 21.49], [5.82, 5.22, 19.14], [7.56, 6.25, 29.03], [9.13, 4.51, 26.67], [7.56, 6.25, 24.33], [9.21, 6.04, 21.71], [8.43, 7.87, 19.08], [1.27, 6.25, 29.03], [2.84, 4.51, 26.67], [1.27, 6.25, 24.33], [4.46, 4.64, 21.77], [0.97, 5.04, 19.05], [4.41, 2.78, 29.03], [5.99, 1.04, 26.67], [4.41, 2.78, 24.33], [5.73, 1.09, 21.99], [3.85, 2.99, 18.97], [7.56, 2.78, 29.03], [9.13, 1.04, 26.67], [7.56, 2.78, 24.33], [9.25, 0.93, 21.88], [8.46, 2.69, 19.07], [1.27, 2.78, 29.03], [2.84, 1.04, 26.67], [1.27, 2.78, 24.33], [3.0, 0.72, 20.73], [1.78, 3.48, 21.45], [4.41, 9.72, 29.03], [5.99, 7.98, 26.67], [4.41, 9.72, 24.33], [7.24, 8.73, 21.55], [3.76, 7.97, 19.04], [7.56, 9.72, 29.03], [9.13, 7.98, 26.67], [7.56, 9.72, 24.33], [1.61, 8.4, 21.53], [5.8, 10.29, 19.12], [1.27, 9.72, 29.03], [2.84, 7.98, 26.67], [1.27, 9.72, 24.33], [4.53, 7.8, 21.85], [0.85, 10.14, 18.99]], "relaxed_positions_A": [[1.39, 4.79, 7.03], [3.34, 3.02, 7.03], [2.36, 1.3, 6.81], [0.0, 3.91, 8.34], [1.21, 2.19, 8.4], [3.51, 0.41, 8.4], [3.52, 3.01, 9.85], [1.2, 4.8, 9.86], [9.44, 1.3, 9.88], [2.36, 3.9, 11.39], [3.57, 0.41, 11.4], [1.15, 2.19, 11.4], [1.16, 4.8, 12.88], [3.56, 3.01, 12.88], [2.36, 1.3, 12.88], [0.0, 3.91, 14.37], [1.23, 2.19, 14.45], [3.49, 0.41, 14.45], [3.53, 3.03, 15.87], [1.18, 4.77, 15.88], [0.02, 1.31, 15.93], [2.36, 3.9, 17.46], [3.43, 0.43, 17.43], [1.3, 2.17, 17.37], [1.39, 10.0, 7.03], [3.34, 8.23, 7.03], [2.36, 6.51, 6.81], [0.0, 9.11, 8.34], [1.21, 7.4, 8.4], [3.51, 5.62, 8.4], [3.52, 8.22, 9.85], [1.2, 10.0, 9.86], [9.44, 6.51, 9.88], [2.36, 9.11, 11.39], [3.57, 5.62, 11.4], [1.15, 7.4, 11.4], [1.16, 10.01, 12.88], [3.56, 8.22, 12.88], [2.36, 6.51, 12.88], [0.0, 9.11, 14.38], [1.23, 7.4, 14.44], [3.5, 5.61, 14.44], [3.54, 8.24, 15.87], [1.2, 9.98, 15.87], [0.0, 6.51, 15.93], [2.37, 9.11, 17.45], [3.43, 5.63, 17.33], [1.3, 7.37, 17.35], [6.11, 4.79, 7.03], [8.06, 3.02, 7.03], [7.08, 1.3, 6.81], [4.72, 3.91, 8.34], [5.93, 2.19, 8.4], [8.23, 0.41, 8.4], [8.24, 3.01, 9.85], [5.92, 4.8, 9.86], [4.72, 1.3, 9.88], [7.08, 3.9, 11.39], [8.29, 0.41, 11.4], [5.88, 2.19, 11.4], [5.88, 4.79, 12.88], [8.28, 3.01, 12.88], [7.08, 1.3, 12.88], [4.72, 3.9, 14.38], [5.94, 2.18, 14.45], [8.22, 0.41, 14.44], [8.27, 3.04, 15.86], [5.9, 4.76, 15.87], [4.69, 1.29, 15.95], [7.07, 3.89, 17.45], [8.13, 0.44, 17.31], [6.02, 2.16, 17.31], [6.11, 10.0, 7.03], [8.06, 8.23, 7.03], [7.08, 6.51, 6.81], [4.72, 9.11, 8.34], [5.93, 7.4, 8.4], [8.23, 5.62, 8.4], [8.24, 8.22, 9.85], [5.92, 10.0, 9.86], [4.72, 6.51, 9.88], [7.08, 9.11, 11.39], [8.29, 5.62, 11.4], [5.88, 7.4, 11.4], [5.88, 10.01, 12.88], [8.28, 8.22, 12.88], [7.08, 6.51, 12.87], [4.72, 9.11, 14.37], [5.95, 7.4, 14.44], [8.22, 5.62, 14.44], [8.26, 8.24, 15.87], [5.89, 9.97, 15.87], [4.72, 6.5, 15.92], [7.08, 9.12, 17.45], [8.15, 5.62, 17.32], [6.02, 7.39, 17.32], [4.31, 6.32, 29.07], [5.89, 4.59, 26.71], [4.31, 6.33, 24.36], [7.31, 3.8, 21.56], [5.81, 5.19, 19.14], [7.46, 6.32, 29.07], [9.03, 4.59, 26.71], [7.46, 6.33, 24.36], [9.15, 6.1, 21.73], [8.41, 7.85, 19.1], [1.17, 6.32, 29.07], [2.74, 4.59, 26.71], [1.17, 6.33, 24.36], [4.44, 4.69, 21.79], [0.99, 5.05, 19.08], [4.31, 2.85, 29.07], [5.89, 1.11, 26.71], [4.31, 2.86, 24.36], [5.68, 1.19, 22.07], [3.83, 2.93, 19.04], [7.46, 2.85, 29.07], [9.03, 1.11, 26.71], [7.46, 2.86, 24.36], [9.27, 1.01, 21.92], [8.43, 2.7, 19.11], [1.17, 2.85, 29.07], [2.74, 1.11, 26.71], [1.17, 2.86, 24.36], [2.96, 0.67, 20.88], [1.78, 3.5, 21.51], [4.31, 9.8, 29.07], [5.89, 8.06, 26.71], [4.31, 9.8, 24.36], [7.34, 8.9, 21.57], [3.73, 7.96, 19.07], [7.46, 9.8, 29.07], [9.03, 8.06, 26.71], [7.46, 9.8, 24.36], [1.67, 8.36, 21.65], [5.79, 10.3, 19.16], [1.17, 9.8, 29.07], [2.74, 8.06, 26.71], [1.17, 9.8, 24.36], [4.68, 7.76, 21.85], [0.87, 10.12, 19.02]], "largest_force_eV_per_A": 0.073}, "notes_on_the_results": {"warnings": ["The joined cell has rearranged, moving an atom of In in In by 2.1 Å, and another search could end elsewhere.", "The calculated cell of In differs in shape from its measured one by over 5%, so the fit and the strains may not be the real crystal's."]}, "run_times": ["structure search with the learned potential PET-MAD and D3 (141 atoms): 203 s on 16 vCPUs (Intel Xeon).", "r²SCAN+rVV10 relaxation of a slab in our DFT code, 5 runs (45 to 141 atoms): 74 to 317 s each on 16 vCPUs (AMD EPYC, Intel Xeon).", "r²SCAN+rVV10 single point of a slab in our DFT code, 2 runs (141 atoms): 208 to 269 s each on 60 vCPUs (AMD EPYC, Intel Xeon).", "r²SCAN+rVV10 single point of a slab in our DFT code, 3 runs (45 to 96 atoms): 38 to 139 s each on 16 vCPUs (AMD EPYC)."]}